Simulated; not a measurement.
{"formula": "CaMnTi(PO4)3", "space_group": "Cc", "property": "relaxed structure and formation energy", "method": {"name": "r²SCAN+U (U = 1.7 eV on Mn and 1.4 eV on Ti)", "program": "dft", "known_error": "On oxides and halides with a U in our tests, it missed measured formation enthalpies by 0.03 eV per atom and volumes by 1% on average. Its competing phases and elements may have used any of our builds. Put on one zero, their energies agreed within 0.13 meV per atom in nine of ten, but about one magnetic run in fifty ended in another state."}, "notes": ["A learned potential took the relaxation's first steps, and DFT finished it. No distortion of lower symmetry was looked for, except any that an order of spins or orbitals brings, so the crystal may be unstable against one.", "The hull is built from a list of measured and predicted phases of these elements, in the same method. Most of those were relaxed by a learned potential and then loosely by DFT, which in a few left the potential's cell as it was.", "The energies of the metals with a U, and of O₂, F₂ and Cl₂, each have a shift that is fitted to measured formation enthalpies.", "A label such as P1 counts that element's sites, in the structure's order.", "The formation energy is relative to fcc Ca, Mn's fitted energy, Ti's fitted energy, black P (measured enthalpies usually start from red P or else from white P, which lies higher) and O₂'s fitted energy.", "In our tests on oxides, the gap in r²SCAN with a U missed measured ones by 0.5 eV on average, and was about as often too wide as too narrow.", "r²SCAN+U can choose the wrong magnetic order, or give one to a crystal that really has none."], "caution": "Some of these results are doubtful; see the notes after them.", "structure": {"cell": {"a": 14.923, "b": 8.519, "c": 8.888, "beta": 125.41}, "sites": [["Ca", "4a", -0.002, 0.2456, 0.0003], ["Mn", "4a", 0.1442, 0.2452, 0.4345], ["Ti", "4a", 0.3532, 0.2516, 0.0531], ["P", "4a", 0.1022, 0.1023, 0.7462], ["P", "4a", 0.2464, 0.463, 0.2327], ["P", "4a", 0.3939, 0.1043, 0.745], ["O", "4a", 0.0101, 0.1835, 0.748], ["O", "4a", 0.0908, 0.1287, 0.5694], ["O", "4a", 0.0924, 0.0765, 0.2599], ["O", "4a", 0.1645, 0.3558, 0.2297], ["O", "4a", 0.1834, 0.4343, 0.5618], ["O", "4a", 0.2109, 0.1651, 0.9186], ["O", "4a", 0.2906, 0.1635, 0.5683], ["O", "4a", 0.3127, 0.4372, 0.9122], ["O", "4a", 0.3343, 0.3644, 0.2347], ["O", "4a", 0.3981, 0.1456, 0.9187], ["O", "4a", 0.4016, 0.0767, 0.2448], ["O", "4a", 0.4903, 0.1757, 0.7513]], "relaxed_in": "r²SCAN+U (U = 1.7 eV on Mn and 1.4 eV on Ti)", "before_relaxation": {"source": "a calculated one from the Materials Project", "space_group": "Cc", "cell": {"a": 15.066, "b": 8.609, "c": 8.941, "beta": 125.06}, "sites": [["Ca", "4a", 0, 0.2497, 0], ["Mn", "4a", 0.1449, 0.2465, 0.4355], ["Ti", "4a", 0.3521, 0.2511, 0.0528], ["P", "4a", 0.1023, 0.103, 0.7461], ["P", "4a", 0.2472, 0.4622, 0.2364], ["P", "4a", 0.3935, 0.1051, 0.7438], ["O", "4a", 0.0096, 0.1815, 0.7478], ["O", "4a", 0.0921, 0.1332, 0.5705], ["O", "4a", 0.0941, 0.0761, 0.2571], ["O", "4a", 0.1651, 0.3568, 0.235], ["O", "4a", 0.1833, 0.4377, 0.5642], ["O", "4a", 0.2104, 0.1658, 0.9193], ["O", "4a", 0.2916, 0.1645, 0.5677], ["O", "4a", 0.3122, 0.4358, 0.9138], ["O", "4a", 0.3347, 0.3627, 0.2393], ["O", "4a", 0.3961, 0.1473, 0.9168], ["O", "4a", 0.4016, 0.0755, 0.2448], ["O", "4a", 0.4895, 0.1762, 0.75]]}}, "values": {"formation_energy_eV_per_atom": -2.767, "energy_above_hull_meV_per_atom": 15, "band_gap_eV": 1.04, "gap_is_direct": true, "least_direct_gap_eV": 1.04, "density_g_per_cm3": 3.09, "volume_Å3_per_atom": 12.79, "magnetic_order": "ferromagnetic", "kind_of_order_is_decided_in_this_method": true, "net_moment_μB_per_formula_unit": 4.0, "dimensions_of_bonding": 3, "is_polar": true, "nearest_neighbours_Å": {"P–O": 1.5, "Mn–O": 1.86, "Ti–O": 1.88, "Ca–O": 2.31}, "neighbours": {"Ca": "6 O at 2.31 to 2.41 Å", "Mn": "6 O at 1.86 to 2.22 Å [MnO₆ octahedron, uneven bonds, angles 80 to 99°]", "Ti": "6 O at 1.88 to 2.05 Å [TiO₆ octahedron, angles 79 to 96°]", "P1, P2 and P3": "4 O at 1.50 to 1.55 Å", "O1, O9 and O11": "1 P at 1.55 Å, 1 Ti at 2.02 to 2.05 Å (P–O–Ti 135 to 139°) and 1 Ca at 2.39 to 2.41 Å", "O2, O5 and O7": "1 P at 1.50 to 1.52 Å and 1 Mn at 1.86 to 2.04 Å (P–O–Mn 148 to 155°)", "O3 and O12": "1 P at 1.53 to 1.54 Å, 1 Mn at 1.92 to 2.01 Å (P–O–Mn 140 to 142°) and 1 Ca at 2.37 to 2.39 Å", "O4": "1 P at 1.51 Å, 1 Mn at 2.22 Å and 1 Ca at 2.31 Å", "O6, O8 and O10": "1 P at 1.54 to 1.55 Å and 1 Ti at 1.88 to 1.90 Å (P–O–Ti 155 to 156°)"}, "shortest_distances_of_other_pairs_Å": {"Ca–Mn": 3.15, "Ca–Ti": 3.24}, "lowest_mixture_of_other_formulas": [{"formula": "CaTi4(PO4)6", "space_group": "R-3", "share_of_atoms": 0.486, "formation_energy_eV_per_atom": -2.91, "structure_is_from": "the Materials Project"}, {"formula": "MnPO4", "space_group": "P2_1/c", "share_of_atoms": 0.306, "formation_energy_eV_per_atom": -2.34, "structure_is_by_analogy": true}, {"formula": "Ca9Mn(PO4)7", "space_group": "Cc", "share_of_atoms": 0.208, "formation_energy_eV_per_atom": -3.129, "structure_is_from": "the Materials Project"}], "energy_above_that_mixture_meV_per_atom": 15}, "notes_on_the_results": {"notes": ["Through its 6 O, Ca shares faces with 1 Mn and 1 Ti, and corners with 6 P. Through its 6 O, Mn shares a face with 1 Ca, and corners with 6 P. Through its 6 O, Ti shares a face with 1 Ca, and corners with 6 P. Through its 4 O, each P shares corners with 2 Ca, 2 Mn and 2 Ti.", "No other structure of this formula was found to lie lower.", "The gap depends on the magnetic order: on the k-points of the final runs in r²SCAN+U, an order with opposed spins at +4.4 meV per Mn has a gap about 0.4 eV wider than the given order's.", "Occupations of the d shells' natural orbitals, out of 1 for each spin, with U = 1.7 eV on Mn and 1.4 eV on Ti: Mn, majority 0.99 × 3, 0.98, 0.40 and minority 0.22, 0.14, 0.08, 0.07, 0.05; Ti, 0.27 × 2, 0.17 × 2, 0.15 in both spins.", "The electrons with a U may settle in several states, and this is the lowest that a search found in this cell.", "The band gap is direct, at the zone-boundary point k = (1, 0, 0). Both edges of the gap belong to the majority spin. Here k is in the reciprocal axes of the conventional cell."]}, "run_times": {"relaxation_and_ground_state": ["The learned potential PET-OMat, first guess at the structure, which DFT may not use (36 atoms): 14 s on 4 vCPUs (Intel Xeon).", "r²SCAN+U single point, 23 runs (spin-polarised): from 13 s (36 atoms, 16 k-points, light settings) to 4.5 min (144 atoms, 30 k-points) on 16 vCPUs (AMD EPYC), summing to 19 min.", "r²SCAN+U search for the lowest filling of the orbitals, 2 runs (36 atoms, 9 k-points, spin-polarised, light settings): 51 s each on 4 vCPUs (AMD EPYC).", "r²SCAN+U relaxation (36 atoms, 3×3×3 k-mesh, spin-polarised, 9 steps): 60 s on 16 vCPUs (AMD EPYC).", "r²SCAN+U single point with band energies, 2 runs (36 atoms, 120 k-points, spin-polarised): 87 s (bands at 15 k-points) and 2.1 min (bands at 73 k-points) on 16 vCPUs (AMD EPYC).", "Together these used 6.3 vCPU-hours."]}}